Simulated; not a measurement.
{"formula": "ZrNbBi", "space_group": "I4/mmm", "property": "relaxed structure and formation energy", "method": {"name": "r²SCAN", "program": "dft", "known_error": "On compounds other than oxides and halides in our tests, it missed measured formation enthalpies by 0.06 eV per atom and volumes by 1.6% on average. Its competing phases and elements may have used any of our builds. Put on one zero, their energies agreed within 0.13 meV per atom in nine of ten, but about one magnetic run in fifty ended in another state."}, "notes": ["A learned potential took the relaxation's first steps, and DFT finished it. No distortion of lower symmetry was looked for, except any that an order of spins or orbitals brings, so the crystal may be unstable against one.", "The values with spin–orbit coupling rest on a further run, with no atom moved. All the others leave it out. In our tests on four compounds of Pb, formation energies lay 0.12 eV per atom below measured enthalpies on average without the coupling, and 0.03 below with it.", "The hull is built from a list of measured and predicted phases of these elements, in the same method. Most of those were relaxed by a learned potential and then loosely by DFT, which in a few left the potential's cell as it was.", "In our tests the cohesive energies of 22 transition metals missed by 0.4 eV per atom on average, and a compound carries its elements' errors in proportion.", "Without spin–orbit coupling, which lowers free atoms of Tl, Pb, Bi and Po, the cohesive energy is too high.", "The states at the Fermi level are averaged over about 0.1 eV.", "The formation energy is relative to ω-Zr (lower in r²SCAN than its usual form), bcc Nb and rhombohedral Bi."], "structure": {"cell": {"a": 4.239, "c": 15.014}, "sites": [["Zr", "4e", 0, 0, 0.1559], ["Nb", "4c", 0, 0.5, 0], ["Bi", "4e", 0, 0, 0.3579]], "relaxed_in": "r²SCAN", "before_relaxation": {"source": "a calculated one from the Alexandria database", "space_group": "I4/mmm", "cell": {"a": 4.263, "c": 15.051}, "sites": [["Zr", "4e", 0, 0, 0.1549], ["Nb", "4c", 0, 0.5, 0], ["Bi", "4e", 0, 0, 0.3576]]}}, "values": {"formation_energy_eV_per_atom": -0.274, "energy_above_hull_meV_per_atom": 44, "cohesive_energy_eV_per_atom": 5.08, "band_gap_eV": 0.0, "states_at_fermi_level_per_eV_per_atom": 0.52, "unenhanced_sommerfeld_coefficient_mJ_per_K2_per_mol_of_atoms": 1.23, "density_g_per_cm3": 9.68, "volume_Å3_per_atom": 22.48, "magnetic_order": "none", "formation_energy_with_spin_orbit_eV_per_atom": -0.238, "band_gap_with_spin_orbit_eV": 0.0, "states_at_fermi_level_with_spin_orbit_per_eV_per_atom": 0.53, "dimensions_of_bonding": 3, "is_polar": false, "nearest_neighbours_Å": {"Nb–Nb": 3.0, "Zr–Bi": 3.0}, "neighbours": {"Zr": "5 Bi (4 at 3.00 and 1 at 3.03 Å) and 4 Nb at 3.16 Å", "Nb": "4 Nb at 3.00 Å, 4 Bi at 3.01 Å and 4 Zr at 3.16 Å [cuboctahedron]", "Bi": "5 Zr (4 at 3.00 and 1 at 3.03 Å) and 4 Nb at 3.01 Å"}, "lowest_mixture_of_other_formulas": [{"formula": "ZrBi", "space_group": "Cmcm", "share_of_atoms": 0.667, "formation_energy_eV_per_atom": -0.477, "structure_is_from": "the Materials Project"}, {"formula": "Nb", "share_of_atoms": 0.333}], "energy_above_that_mixture_meV_per_atom": 44}, "notes_on_the_results": {"notes": ["Another structure of this formula, one built by analogy with a form of ZrNbP, in space group Pnma, lies 47 meV per atom above the crystal.", "No lower state came from starting with parallel or opposed spins."]}, "run_times": {"relaxation_and_ground_state": ["The learned potential PET-MAD, first guess at the structure, which DFT may not use (6 atoms): 13 s on 4 vCPUs (AMD EPYC).", "r²SCAN single point, 12 runs: from 4 s (6 atoms, 288 k-points, light settings) to 17 s (12 atoms, 144 k-points, spin-polarised, light settings) on 4 vCPUs (AMD EPYC), summing to 1.9 min.", "r²SCAN relaxation (6 atoms, 288 k-points, 6 steps): 14 s on 4 vCPUs (AMD EPYC).", "r²SCAN single point with band energies (6 atoms, 400 k-points, bands at 172 k-points): 11 s on 4 vCPUs (AMD EPYC).", "r²SCAN single point with density of states (6 atoms, 147 k-points, 1,176-point k-mesh for the density of states): 8 s on 4 vCPUs (AMD EPYC).", "r²SCAN+SOC single point with density of states (6 atoms, 147 k-points, 1,176-point k-mesh for the density of states): 15 s on 16 vCPUs (AMD EPYC).", "Together these used 14 vCPU-minutes."]}}